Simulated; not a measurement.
{"formula": "SnGe7Te8", "space_group": "R3m", "property": "second-order optical susceptibility", "method": {"name": "r²SCAN perturbation theory to third order, for the electrons at low frequency with the ions held, on the structure from r²SCAN+rVV10", "program": "The DFT code, with our own scripts for the figures over directions", "known_error": "The error of these figures isn't known, since our tests against measurement counted no such run."}, "notes": ["The response has local fields but no excitons, and keeps r²SCAN's own gap, which is about 0.4 eV on its k-mesh, though a mesh can miss the band edges.", "Where a cation has a lone pair, as Pb, Bi and Sn can, r²SCAN can greatly overstate the polar distortion, as it did in PbTiO₃ and Sn₂P₂S₆.", "The values leave out spin–orbit coupling."], "caution": "Some of these results are doubtful; see the notes after them.", "structure": {"cell": {"a": 8.415, "c": 21.837}, "sites": [["Sn", "3a", 0, 0, 0], ["Ge", "3a", 0, 0, 0.4979], ["Ge", "9b", 0.1672, 0.8328, 0.3267], ["Ge", "9b", 0.1662, 0.8338, 0.8279], ["Te", "3a", 0, 0, 0.2611], ["Te", "3a", 0, 0, 0.7614], ["Te", "9b", 0.1619, 0.8381, 0.5923], ["Te", "9b", 0.1685, 0.8315, 0.0964]], "relaxed_in": "r²SCAN+rVV10", "starting_structure": "an ordered model of a disordered alloy, made by putting other elements into a structure from the Materials Project or the Crystallography Open Database and relaxing it with the learned potential PET-OMat"}, "values": {"powder_d_pm_per_V": null, "largest_d_with_pump_and_harmonic_polarised_alike_pm_per_V": null}, "ground_state": {"method": "r²SCAN+rVV10", "program": "dft", "energy_above_hull_meV_per_atom": 30, "magnetic_order": "none"}, "notes_on_the_results": {"notes": ["This run failed a check, so its figures are only in these notes, as calculated, and aren't given as values. In r²SCAN+rVV10 the least direct gap is only 0.37 eV, under our limit of 0.7 eV, below which a response of third order depends strongly on the gap, and may not be converged.", "d = χ⁽²⁾/2 in pm/V, with x along a and z along c: d₃₁ = +1573, d₂₂ = +1247, d₃₃ = −180, and symmetry gives the rest.", "Kurtz and Perry's root mean square over orientations, as for a powder, is 1748 pm/V. With the pump and its harmonic polarised alike, d reaches 2567 pm/V, at θ = 62° from z and φ = −30° from x.", "The electrons' refractive index at low frequency is 6.240 for light polarised across c and 5.608 along it. Miller's ratio, the powder's d over the cube of the mean susceptibility of 35.4, is 0.039 pm/V. The run bounds its own numerical error at 9.27 pm/V in an entry of d.", "The remaining notes are on the crystal's structure and ground state.", "In r²SCAN+rVV10, a gap as narrow as this crystal's is often half the real one, or less."]}, "run_times": {"this_property": ["r²SCAN DFPT Raman tensors and χ⁽²⁾ with their ground state (16 atoms, 3×3×3 k-mesh, 9×9×9 k-mesh for the density and further k-points of its own for the field's response): 63 min on 16 vCPUs (AMD EPYC)."]}}